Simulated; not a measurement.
{"step": "HfI* → Hf* + I*", "face": "HfN(100)", "about": "Part of a network of reactions for the thermal atomic layer deposition of HfN on itself. The slab was cut from the crystal at rev-vdW-DF2's lattice (a = 4.529 Å), and is 6.9 Å thick, with its lowest 50% of atoms held and Hf and N outermost. In rev-vdW-DF2 it had the lowest surface energy of 6 endings with the film's own formula, of 6 low-index faces that aren't polar, each in its smallest cell. In rev-vdW-DF2's tests of this slab with Cl, CO and an adatom, a finer k-mesh than the energies' moved an energy of adsorption by up to 0.02 eV (1.1%), a wider cell (where the site was the same) by 0.01 eV (0.6%), and more held layers by 0.07 eV (3.0%), where the percentages are of those energies' mean size. Its low work function can bring the program's warning of density in the vacuum, but 7.5 Å more vacuum moved the energies of NH₃, NH₂ and Br by at most 0.001 eV (0.1% of their binding). Vibrations are taken on a rigid slab, so by the reduced mass the stretch of a bond to one of its N, other than H's, can be a quarter or more too low.", "method": "Plane-wave PAW DFT in our DFT code. rev-vdW-DF2 made the structures and vibrations, from starts that learned potentials proposed, and r²SCAN+rVV10, optB88-vdW and RPBE are single points on those structures. optB88-vdW is close kin to rev-vdW-DF2, so their agreement shows little, and RPBE has no dispersion, so it binds large fragments too weakly. A star marks what is adsorbed. Each fragment is alone in its cell on a clean face, where a film that grows is crowded and rough. Energies are electronic, with no zero-point energy unless they say so. The slab is Hf40N40, with its lowest 40 atoms held, in a cell of 1.03 nm² by 22.5 Å, with a dipole correction. Its k-mesh is 2×2 shifted for structures and 3×3 for energies, which are extrapolated from a Gaussian smearing of 0.2 eV. Each energy had a search for lower electronic states. rev-vdW-DF2's also tested for a magnet, and the other methods have spin only where it found one. Wavenumbers are with the slab held still, so by the reduced mass the stretch of a bond to one of its atoms is too low, by up to about half where that atom is much the lighter. Reactants and products are each at their lowest found, and apart, from runs that aren't among those timed here. Atoms count as bonded within 1.22 times the sum of their covalent radii plus 0.1 Å, and hollows of different stacking aren't told apart.", "search": "The learned potential PET-MAD began 18 scans and 40 guesses with the bonds half made, and refined the lowest, which it also tried at 24 other places. Another learned potential climbed from 32 copies of the lowest tops. DFT tried 1 of the lowest paths, and a lower one may exist. Moves between sites and conformers are taken to be faster than the step. One calculator jumped between all these structures, which is the likely cause of any warning on its trajectory's energy.", "known_errors": ["Against 15 barriers of small molecules on Ru, Rh, Ir and NiAl, derived from measurements (three are those of functionals that match molecular beams, one of them RPBE), the mean absolute error was 0.41 eV (46% of the mean size) in rev-vdW-DF2, 0.50 (55%) in r²SCAN+rVV10, 0.35 (39%) in optB88-vdW and 0.16 (18%) in RPBE. On average rev-vdW-DF2 put the 7 from the gas 0.56 eV (77%) too low, the 5 splittings on the surface 0.29 eV (31%) too low and the 3 recombinations 0.28 eV (22%) too high. In rev-vdW-DF2, 29 differences between them of over 0.2 eV (0.87 on average) were 58% off, and 86% had the right sign. So rev-vdW-DF2 missed our pass mark (0.2 eV and 25%, with differences under 50% off and 85% right in sign). RPBE met it. Trends between faces are barely tested. No measured case had a halogen, a precursor or a large ligand, or was on Mo or a silicide.", "In all 26 whole reactions that were checked against tabulated enthalpies (of metal halides, carbonyls and RuO₄), all four methods put the way from the gaseous precursor to the film too far uphill, by a mean 1.6 to 1.9 eV a molecule (47% to 57% of the mean size). Their spread doesn't show this error, and how it's shared among the steps is unknown.", "A random 162 steps were searched again on PET-MAD alone, about three times as hard and from another seed. In rev-vdW-DF2 its top was over 0.1 eV lower (about 14% of a typical barrier) in 24, and that much higher in 11. Only 10 of the lower ones were converged saddles that lead to the products, and those were at most 0.5 eV lower.", "As a test of the program alone, VASP made r²SCAN+rVV10 single points on the same structures for 1099 steps of smaller fragments without spin. Its barriers differed from our DFT code's by a mean 0.004 eV (0.6% of their mean size), and by at most 0.03."], "outcome": "The top is a saddle that was converged on DFT's forces, with a negative curvature along its mode. DFT relaxations from its two sides gave the structures before and after it. Those could stop at 0.05 eV/Å, so either may be a shelf and no true minimum.", "top_above_the_reactants_eV": {"rev-vdW-DF2": 0.48, "r²SCAN+rVV10": 0.49, "optB88-vdW": 0.43, "RPBE": 0.48, "range": "0.06 eV, 13% of their mean size (0.06 eV without RPBE)"}, "reaction_energy_eV": {"rev-vdW-DF2": 0.52, "r²SCAN+rVV10": 0.48, "optB88-vdW": 0.46, "RPBE": 0.43, "range": "0.09 eV, 19% of their mean size (0.06 eV without RPBE)", "signs": "agree"}, "rates": {"about": "By transition-state theory, at kT/h over the highest in free energy of the top and the two sides, with no tunnelling, diffusion or count of equivalent paths. Where two fragments meet, a constant is per site, and is to be multiplied by both coverages. The adsorbate's atoms vibrate harmonically on a rigid slab, with imaginary modes and those under 50 cm⁻¹ raised to that, which understates the entropy of what is loosely bound.", "°C": [200, 300, 400], "forward": {"rev-vdW-DF2_zero_point_change_to_the_top_eV": -0.01, "rev-vdW-DF2_prefactor_over_the_top_at_300_°C_per_s": "2.0e+12", "log10_rate_constant_per_s": {"rev-vdW-DF2": [7.2, 8.1, 8.8], "r²SCAN+rVV10": [7.1, 8.0, 8.7], "optB88-vdW": [7.8, 8.6, 9.1], "RPBE": [7.2, 8.1, 8.7], "range": [0.7, 0.6, 0.4], "range_without_RPBE": [0.7, 0.6, 0.4]}}, "backward": {"rev-vdW-DF2_zero_point_change_to_the_top_eV": 0.0, "rev-vdW-DF2_prefactor_over_the_top_at_300_°C_per_s": "1.3e+12", "log10_rate_constant_per_s": {"rev-vdW-DF2": [12.5, 12.5, 12.4], "r²SCAN+rVV10": [12.0, 12.0, 12.0], "optB88-vdW": [12.5, 12.4, 12.4], "RPBE": [11.6, 11.7, 11.8], "range": [0.9, 0.8, 0.6], "range_without_RPBE": [0.5, 0.5, 0.4]}}}, "in_rev-vdW-DF2": {"apart": {"HfI*": "Hf to 4 Hf and 1 N; I to 1 Hf", "Hf*": "Hf to 4 Hf and 1 N", "I*": "I to 1 Hf"}, "along_the_path": {"before": {"eV_against_the_top_on_the_structures_mesh": -0.47, "parting_Hf1–I2_Å": 2.87, "bonded": "Hf to 4 Hf and 1 N; I to 1 Hf"}, "top": {"eV_against_the_top_on_the_structures_mesh": 0.0, "parting_Hf1–I2_Å": 4.45, "bonded": "Hf to 4 Hf and 1 N; I to 1 Hf"}, "after": {"eV_against_the_top_on_the_structures_mesh": -0.01, "parting_Hf1–I2_Å": 5.11, "bonded": "Hf to 4 Hf and 1 N; I to 1 Hf"}}, "at_the_top": {"bonds_to_the_slab_Å": {"Hf1–N(s)": [2.07], "Hf1–Hf(s)": [3.06, 3.07, 3.08, 3.08], "I2–Hf(s)": [2.93]}, "bader_charge_e": -0.36, "bader_charges_e": {"Hf1": 0.32, "I2": -0.67}, "work_function_eV": {"clean": 2.87, "with_it": 3.45}, "d_band_centre_of_the_bonded_atoms_when_clean_eV": 1.44, "moment_of_the_cell_μB": 1.28, "largest_move_of_a_slab_atom_Å": 0.13, "wavenumbers_cm-1": "6i 32 67 71 105 149", "structure_Å": "Hf1 0.00 0.00 1.99; I2 -0.18 -4.37 2.83; Hf(s) 2.04 -1.02 -0.06; Hf(s) -1.02 -2.06 -0.03; Hf(s) 1.02 2.07 -0.05; Hf(s) -2.06 1.04 -0.05; N(s) -0.01 0.01 -0.08; Hf(s) -0.01 -5.04 -0.02"}}, "notes": ["In rev-vdW-DF2, optB88-vdW the top lies below the reactants or the products, so the barrier is only the rise to the higher of those."], "run_times": ["a search for a fragment's poses with the learned potential PET-MAD (82 atoms): 120 s on 16 vCPUs (AMD EPYC).", "a search for a step's saddles with the learned potential PET-MAD (82 atoms): 593 s on 16 vCPUs (Intel Xeon).", "rev-vdW-DF2 search for a saddle and its ends in our DFT code, with the learned potential PET-MAD choosing the steps (82 atoms): 891 s on 16 vCPUs (AMD EPYC).", "rev-vdW-DF2 relaxation of a slab in our DFT code (80 atoms): 41 s on 16 vCPUs (AMD EPYC).", "rev-vdW-DF2 single point on a slab in our DFT code, with a search for lower electronic states, 3 runs (80 to 82 atoms): 29 to 1,089 s each on 16 vCPUs (AMD EPYC).", "r²SCAN+rVV10 single point on a slab in our DFT code, with a search for lower electronic states, 2 runs (80 to 82 atoms): 399 to 1,560 s each on 16 vCPUs (Intel Xeon).", "optB88-vdW single point on a slab in our DFT code, with a search for lower electronic states, 2 runs (80 to 82 atoms): 164 to 697 s each on 16 vCPUs (Intel Xeon).", "RPBE single point on a slab in our DFT code, with a search for lower electronic states, 2 runs (80 to 82 atoms): 51 to 680 s each on 16 vCPUs (AMD EPYC, Intel Xeon).", "searches for saddles and their ends with a learned potential, and not DFT (82 atoms): 20 s on one shared H100.", "rev-vdW-DF2 force constants of an adsorbate by finite differences in our DFT code (82 atoms): 346 s on 16 vCPUs (AMD EPYC)."]}